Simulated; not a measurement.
{"series": "Loss of Br from BiBrZ2 as a radical, in the gas", "what_changes": "the ligand Z, which stays", "about": "These values are gathered from the members' own records, and the series may have further members that aren't given here. A pair of members is compared in the methods that have both. The methods disagree on it if two put it in opposite orders, each by more than any stated margin, and it's otherwise too close to tell if one is within that margin. Signs are counted likewise. A percentage is null where the mean size is within the margin. Agreement between methods doesn't show that they're right.", "quantities": [{"quantity": "the reaction's enthalpy at 298 K, in kJ/mol", "methods_and_checks": ["Single points, in Gaussian bases, on PBE0-D3(BJ) structures, with shared vibrational and spin–orbit terms. CCSD(T) is in a triple-zeta basis, with MP2's correction to quadruple zeta. A member may never have been made. The check that follows covers only the members that are marked as within it. On 36 measured main-group bond enthalpies (nearly all to H, halogens or alkyls, and none of them to Ga or In), ωB97M-V is off by a mean of 10 kJ/mol (3.1%), and passes the marks that were set beforehand."], "members": [{"member": "BiH2Br (Z = H)", "ωB97M-V": 239.0, "PBE0-D3(BJ)": 252.9, "r²SCAN-D4": 252.3, "ωB97M(2)": 248.7, "CCSD(T)": 244.6}, {"member": "BiMe2Br (Z = Me)", "ωB97M-V": 268.6, "PBE0-D3(BJ)": 281.2, "r²SCAN-D4": 281.7, "ωB97M(2)": 279.5, "CCSD(T)": 275.3}, {"member": "BiCl2Br (Z = Cl)", "ωB97M-V": 235.9, "PBE0-D3(BJ)": 252.6, "r²SCAN-D4": 256.4, "ωB97M(2)": 249.0, "CCSD(T)": 245.8}, {"member": "BiBr3 (Z = Br)", "ωB97M-V": 230.9, "PBE0-D3(BJ)": 248.0, "r²SCAN-D4": 251.3, "ωB97M(2)": 244.1, "CCSD(T)": 241.2}], "agreement": {"margin": 4.0, "all methods": {"on_each_member's_sign": {"agree": 4, "disagree": 0}, "on_each_pair's_order": {"agree": 4, "disagree": 0, "too_close_to_tell": 2}}, "PBE0-D3(BJ) against ωB97M-V": {"on_each_member's_sign": {"agree": 4, "disagree": 0}, "on_each_pair's_order": {"agree": 5, "disagree": 0, "too_close_to_tell": 1}, "mean_difference": 15.1, "mean_absolute_difference_as_percent_of_the_mean_size": 6.2, "mean_absolute_difference_in_changes_between_members_as_percent_of_their_mean_size": 14.0}, "r²SCAN-D4 against ωB97M-V": {"on_each_member's_sign": {"agree": 4, "disagree": 0}, "on_each_pair's_order": {"agree": 4, "disagree": 0, "too_close_to_tell": 2}, "mean_difference": 16.8, "mean_absolute_difference_as_percent_of_the_mean_size": 6.9, "mean_absolute_difference_in_changes_between_members_as_percent_of_their_mean_size": 25.2}, "ωB97M(2) against ωB97M-V": {"on_each_member's_sign": {"agree": 4, "disagree": 0}, "on_each_pair's_order": {"agree": 5, "disagree": 0, "too_close_to_tell": 1}, "mean_difference": 11.7, "mean_absolute_difference_as_percent_of_the_mean_size": 4.8, "mean_absolute_difference_in_changes_between_members_as_percent_of_their_mean_size": 10.9}, "CCSD(T) against ωB97M-V": {"on_each_member's_sign": {"agree": 4, "disagree": 0}, "on_each_pair's_order": {"agree": 4, "disagree": 0, "too_close_to_tell": 2}, "mean_difference": 8.12, "mean_absolute_difference_as_percent_of_the_mean_size": 3.3, "mean_absolute_difference_in_changes_between_members_as_percent_of_their_mean_size": 14.9}}}, {"quantity": "the length of the bond that breaks, in Å", "methods_and_checks": ["Relaxed in PBE0-D3(BJ), in the DFT code. On 33 measured gas-phase bond lengths, PBE0-D3(BJ) is off by a mean of 0.009 Å (0.5%), and passes the marks that were set beforehand."], "members": [{"member": "BiH2Br (Z = H)", "PBE0-D3(BJ)": 2.599}, {"member": "BiMe2Br (Z = Me)", "PBE0-D3(BJ)": 2.612}, {"member": "BiCl2Br (Z = Cl)", "PBE0-D3(BJ)": 2.572}, {"member": "BiBr3 (Z = Br)", "PBE0-D3(BJ)": 2.577}]}]}